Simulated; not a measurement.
{"formula": "TiS3", "space_group": "P2_1/m", "property": "spin–orbit splittings at the band edges", "method": {"name": "r²SCAN with spin–orbit coupling", "program": "dft", "known_error": "In our tests on 11 semiconductors with no atom heavier than tellurium, r²SCAN's split-off energies were typically 5% under the measured ones (in Carrier and Wei, arXiv:cond-mat/0403409), while its gaps are usually too narrow, and its spin splittings have had only one test against measurement (Sakano et al., arXiv:1205.3005)."}, "notes": ["The bands, and so the gap, were made self-consistent with spin–orbit coupling, with no atom moved.", "The crystal has an inversion, which with time reversal keeps every level twofold, so no band's spins are split.", "Coordinates of k are in the reciprocal axes of the conventional cell."], "caution": "The crystal's structure or ground state is in some doubt; see the notes after the results.", "values": {"r²SCAN_gap_without_the_coupling_eV": 0.5, "r²SCAN_gap_with_the_coupling_eV": 0.49, "valence_top_at": "Γ", "conduction_bottom_at": "zone-boundary point k = (0, 0, 0.5)", "valence_spin_splitting_meV": 0, "valence_spin_splitting_coefficient_α_eV_Å": 0, "conduction_spin_splitting_meV": 0, "conduction_spin_splitting_coefficient_α_eV_Å": 0}, "measured": ["The measured band gap is 1.2 ± 0.08 eV, at room temperature, by scanning tunnelling spectroscopy, on exfoliated ribbons, taken here to be of the form with space group P2_1/m (Molina-Mendoza et al., arXiv:1509.05577, 2015).", "Another published value of the band gap is about 1 eV, at an unstated temperature, on whiskers, taken here to be of the form with space group P2_1/m (quoted by Lipatov et al., 2015).", "A measured gap includes the effects of vibrations and of spin–orbit coupling, which usually narrow it, and an optical one is lower again by the exciton's binding. Where the gap is indirect, a value that isn't said to be direct or indirect may be the lowest direct gap.", "Measured: band gap 0.9 eV (77 K, photocurrent spectroscopy).", "Measured: band gap 1.3 eV."], "structure": {"cell": {"a": 4.996, "b": 3.402, "c": 8.818, "beta": 97.44}, "sites": [["Ti", "2e", 0.2155, 0.25, 0.3476], ["S", "2e", 0.0293, 0.25, 0.822], ["S", "2e", 0.6227, 0.25, 0.8254], ["S", "2e", 0.7381, 0.25, 0.4498]], "relaxed_in": "r²SCAN+rVV10", "starting_structure": "a measured one from the Crystallography Open Database"}, "ground_state": {"method": "r²SCAN+rVV10", "program": "dft", "energy_above_hull_meV_per_atom": 0, "magnetic_order": "none"}, "notes_on_the_results": {"notes": ["Without the coupling, neither edge is a threefold level that lies clear of the other bands, so no split-off energy is given.", "The remaining notes are on the crystal's structure and ground state.", "Learned potentials relaxed some other structures of this formula and put them higher, and DFT didn't calculate them, so one may still be lower.", "In r²SCAN+rVV10, a gap as narrow as this crystal's is often half the real one, or less."]}, "run_times": {"this_property": ["r²SCAN single point, 2 runs (8 atoms): 7 s (72 k-points) and 28 s (288 k-points) on 4 vCPUs (Intel Xeon).", "r²SCAN single point with band energies (8 atoms, 150 k-points, bands at 244 k-points): 8 s on 16 vCPUs (AMD EPYC).", "r²SCAN single point with band energies, 2 runs (8 atoms, 150 k-points): 9 s (bands at 11 k-points) and 10 s (bands at 22 k-points) on 4 vCPUs.", "r²SCAN+SOC single point with band energies (8 atoms, 120 k-points, with a search for the band edges): 96 s on 16 vCPUs (AMD EPYC).", "Together these used 31 vCPU-minutes."]}}